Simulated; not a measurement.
{"material": "amorphous ZrO₂ on monolayer MoSe₂", "family": "amorphous insulators on monolayer channels", "design": {"channel": "MoSe2", "host": "Zr", "guest": null, "share": 0.3, "nitrogen": 0}, "what": "one periodic stack of amorphous ZrO₂ and monolayer MoSe₂, with two interfaces", "formula": "Mo12Zr39H8O82Se24", "method": "A stack is periodic, with one perfect trigonal prismatic sheet of 12 formula units between the two faces of a film of the insulator. The film was melted and quenched alone by the learned potential PET-MAD, with every mass set to 25 u, and four hydrogens on each face, which extra anions balance (two H₂O in an oxide). Restraints kept it within 21 Å, the anions apart, and each hydrogen on an anion near its face. That potential, with D3's dispersion, laid the sheet on the film and set the stack's height. Then r²SCAN+rVV10 relaxed its atoms for up to about eight steps at Γ, and r²SCAN at one other k-point lined up the sheet and the film's middle by the potentials at their atoms. The insulator's edges are medians over 6 cells of the glass alone, which PET-MAD quenched and r²SCAN relaxed. They are from PBE0 with 1/ε∞ of exact exchange, in one snapshot of PET-MAD's zero-point and 300 K vibrations. The sheet is cut from the 2H crystal, as r²SCAN+rVV10 relaxes that. Its edges are the free sheet's in HSE06, each moved as spin–orbit coupling moves r²SCAN's. The code is our DFT code, but for the crystal, the spin–orbit shifts and the glass's ε∞, which are VASP's.", "check_against_measurements": {"summary": "This method failed its check, against 20 barriers for holes by photoemission on MoS₂ and WS₂ of one or more layers. A change of insulator was 1.31 eV off (root mean square), where 0.5 was allowed and predicting no change gives 1.28. The values were 1.0 eV off, and the worst, one each of TiO₂ and ZnO, 2.5 eV. Three changes of channel on silica were 0.95 eV off, against 0.57. Six conduction edges by internal photoemission were from 0.4 eV too low to 1.4 eV too high. These figures are from before hydrogen was tethered to the anions in the melt. The channel's gap, which the barrier for electrons subtracts, is unchecked, as are the density, the permittivity and the bonds.", "properties": {}}, "caveats": ["The barriers rest on the dipoles of the film's faces, which the potential and the assumed amount of hydrogen set, and the standard errors leave that out. The potential feels no long-range field, and nothing keeps a film unpolarised. So a stack's barriers are for the film's middle, between faces whose own can differ by 2 eV. An insulator that is grown on a sheet may meet it quite differently, and its screening of the sheet's gap isn't included.", "A stack has a gap if r²SCAN gives it over 0.3 eV at its one k-point. The others are averaged in, and the mean is unsound if they are the majority.", "By our own rule, a cell is partly crystallised if its cations' strongest Bragg peak is over half a perfect crystal's. Glassy ones have 0.15 to 0.4 of it, and some lie between.", "The hybrid's gaps of these glasses can miss those of real films by about 2 eV either way. Silica's is 9.9 eV against a measured 8.9 (Afanas'ev and Stesmans, 2000).", "The quick quench leaves defects in some films, such as molecules of water, or silicon with under four anions."], "this_stack": {"electron_barrier_ev": 1.934, "hole_barrier_ev": 1.715, "r2scan_gap_at_one_k_point_ev": 1.998}, "mean_of_all_stacks": {"electron_barrier_ev": 1.47, "hole_barrier_ev": 2.178, "percent_with_a_gap": 100.0}, "partly_crystallised": false, "strongest_bragg_peak_of_the_cations": 0.311, "closest_pair_across_without_hydrogen": {"atoms": "Se–O", "angstrom": 3.07}, "hydrogens_on_no_anion": 0, "oxygens_with_two_or_more_hydrogens": 0, "quench_ps": 13.8, "structure_from_learned_potential": {"lattice_angstrom": [[11.46, 0.0, 0.0], [-5.73, 9.924, 0.0], [0.0, 0.0, 24.072]], "sites_fractional": [["Mo", 0.1733, 0.6523, 0.0585], ["Se", 0.8418, 0.3211, 0.9891], ["Se", 0.8395, 0.3188, 0.1269], ["Mo", 0.3391, 0.9845, 0.0575], ["Se", 0.0068, 0.6526, 0.9899], ["Se", 0.0068, 0.6528, 0.1274], ["Mo", 0.1732, 0.1522, 0.0588], ["Se", 0.8399, 0.8189, 0.9895], ["Se", 0.8402, 0.8193, 0.1268], ["Mo", 0.3394, 0.4859, 0.0586], ["Se", 0.0073, 0.1527, 0.9897], ["Se", 0.0061, 0.1526, 0.1271], ["Mo", 0.5068, 0.8196, 0.0581], ["Se", 0.1732, 0.4861, 0.9893], ["Se", 0.1727, 0.4857, 0.1273], ["Mo", 0.5067, 0.32, 0.059], ["Se", 0.1729, 0.9862, 0.9892], ["Se", 0.1743, 0.9857, 0.1272], ["Mo", 0.6729, 0.6524, 0.0586], ["Se", 0.34, 0.3192, 0.9902], ["Se", 0.3397, 0.3193, 0.1277], ["Mo", 0.8401, 0.9859, 0.0581], ["Se", 0.5062, 0.6522, 0.9901], ["Se", 0.5062, 0.6531, 0.1271], ["Mo", 0.6747, 0.1526, 0.0573], ["Se", 0.3395, 0.8182, 0.9891], ["Se", 0.3403, 0.8194, 0.127], ["Mo", 0.8404, 0.4864, 0.0586], ["Se", 0.5068, 0.1545, 0.9899], ["Se", 0.507, 0.1503, 0.1249], ["Mo", 0.0071, 0.8193, 0.0584], ["Se", 0.6735, 0.4859, 0.99], ["Se", 0.6734, 0.4861, 0.1276], ["Mo", 0.0071, 0.3196, 0.0583], ["Se", 0.6738, 0.9857, 0.9884], ["Se", 0.6737, 0.9865, 0.1267], ["Zr", 0.8329, 0.8773, 0.329], ["Zr", 0.4302, 0.3412, 0.3886], ["O", 0.3502, 0.473, 0.388], ["Zr", 0.2072, 0.4577, 0.4613], ["Zr", 0.4671, 0.8569, 0.3166], ["Zr", 0.1618, 0.6769, 0.3435], ["O", 0.2225, 0.4767, 0.552], ["O", 0.9792, 0.5804, 0.3131], ["O", 0.3909, 0.5749, 0.8437], ["O", 0.1558, 0.575, 0.4122], ["O", 0.4726, 0.496, 0.7546], ["O", 0.6353, 0.909, 0.613], ["O", 0.8433, 0.0194, 0.3865], ["O", 0.2472, 0.05, 0.6678], ["O", 0.6877, 0.1531, 0.5803], ["Zr", 0.2901, 0.3899, 0.7911], ["Zr", 0.3537, 0.1363, 0.8356], ["O", 0.0721, 0.0508, 0.4979], ["O", 0.955, 0.4174, 0.6037], ["Zr", 0.5621, 0.6992, 0.7923], ["O", 0.8747, 0.6239, 0.5154], ["O", 0.6328, 0.6135, 0.5373], ["O", 0.1741, 0.7127, 0.5216], ["O", 0.2909, 0.8245, 0.6118], ["O", 0.5484, 0.3129, 0.8133], ["Zr", 0.9637, 0.4047, 0.8175], ["Zr", 0.7704, 0.0857, 0.6407], ["O", 0.2187, 0.2689, 0.7243], ["O", 0.3116, 0.6819, 0.297], ["Zr", 0.6645, 0.4722, 0.4858], ["Zr", 0.3057, 0.2441, 0.6603], ["Zr", 0.5937, 0.2609, 0.5938], ["O", 0.5176, 0.0143, 0.2563], ["Zr", 0.4378, 0.9229, 0.7741], ["O", 0.4999, 0.2857, 0.4532], ["O", 0.721, 0.4461, 0.7333], ["Zr", 0.1537, 0.8602, 0.6603], ["O", 0.8879, 0.7119, 0.8407], ["Zr", 0.866, 0.4524, 0.6686], ["O", 0.8184, 0.8737, 0.5486], ["O", 0.0407, 0.969, 0.3656], ["O", 0.7872, 0.877, 0.8003], ["O", 0.2847, 0.2636, 0.847], ["O", 0.5202, 0.915, 0.5054], ["O", 0.5025, 0.2831, 0.6722], ["O", 0.0281, 0.8622, 0.5973], ["O", 0.379, 0.7156, 0.7514], ["Zr", 0.4165, 0.4915, 0.5567], ["Zr", 0.3523, 0.9082, 0.5306], ["Zr", 0.8328, 0.7169, 0.5758], ["Zr", 0.7937, 0.5199, 0.3439], ["O", 0.2423, 0.1701, 0.4188], ["O", 0.3147, 0.3587, 0.4913], ["O", 0.8014, 0.6939, 0.3298], ["O", 0.9995, 0.8443, 0.7251], ["O", 0.7204, 0.3484, 0.5254], ["O", 0.6672, 0.8203, 0.4516], ["Zr", 0.1708, 0.6084, 0.7348], ["O", 0.495, 0.3523, 0.5513], ["O", 0.0164, 0.449, 0.4978], ["O", 0.6005, 0.7562, 0.7079], ["Zr", 0.0671, 0.8002, 0.796], ["O", 0.3943, 0.0864, 0.7615], ["O", 0.5849, 0.3844, 0.3327], ["Zr", 0.6585, 0.9861, 0.4202], ["Zr", 0.0081, 0.0437, 0.5779], ["Zr", 0.0172, 0.6156, 0.463], ["O", 0.0456, 0.6366, 0.6659], ["O", 0.8221, 0.4986, 0.4239], ["O", 0.7932, 0.0422, 0.7238], ["Zr", 0.553, 0.1884, 0.3078], ["Zr", 0.6088, 0.8038, 0.5339], ["Zr", 0.5101, 0.6618, 0.4064], ["O", 0.4347, 0.4585, 0.6403], ["O", 0.7753, 0.1422, 0.4671], ["O", 0.7607, 0.7069, 0.6531], ["O", 0.5963, 0.5356, 0.4198], ["O", 0.716, 0.6531, 0.7573], ["Zr", 0.5872, 0.234, 0.7405], ["O", 0.8775, 0.9589, 0.2558], ["O", 0.7624, 0.3286, 0.3102], ["O", 0.6319, 0.1129, 0.7845], ["O", 0.2543, 0.5966, 0.6597], ["O", 0.5652, 0.8759, 0.8198], ["O", 0.4607, 0.6817, 0.5882], ["O", 0.5922, 0.0551, 0.3571], ["O", 0.7263, 0.4786, 0.6234], ["O", 0.5075, 0.2352, 0.2336], ["Zr", 0.321, 0.1844, 0.5051], ["O", 0.2252, 0.8185, 0.7386], ["O", 0.6237, 0.8094, 0.3335], ["O", 0.2907, 0.8838, 0.3357], ["O", 0.1825, 0.9578, 0.8392], ["O", 0.6235, 0.6048, 0.8621], ["O", 0.5033, 0.9535, 0.6974], ["O", 0.212, 0.1955, 0.5847], ["Zr", 0.4578, 0.7721, 0.6627], ["O", 0.1593, 0.4583, 0.7898], ["O", 0.9553, 0.421, 0.7358], ["Zr", 0.1458, 0.5792, 0.5881], ["O", 0.0723, 0.2854, 0.4299], ["O", 0.4127, 0.0985, 0.5619], ["Zr", 0.8235, 0.859, 0.7147], ["O", 0.2896, 0.9905, 0.4693], ["O", 0.9003, 0.2136, 0.8377], ["Zr", 0.0317, 0.1005, 0.4245], ["O", 0.3839, 0.148, 0.3484], ["O", 0.9173, 0.1612, 0.5762], ["O", 0.7193, 0.2443, 0.6744], ["O", 0.4276, 0.6234, 0.4841], ["O", 0.9102, 0.9969, 0.6515], ["O", 0.0926, 0.7664, 0.4068], ["O", 0.8218, 0.4384, 0.8458], ["O", 0.451, 0.8074, 0.399], ["Zr", 0.2218, 0.9782, 0.3876], ["Zr", 0.6126, 0.5285, 0.6866], ["Zr", 0.7593, 0.0419, 0.8031], ["O", 0.4436, 0.0338, 0.8687], ["Zr", 0.8513, 0.273, 0.5273], ["O", 0.0749, 0.6297, 0.8073], ["Zr", 0.7111, 0.5107, 0.8157], ["H", 0.8387, 0.3166, 0.3041], ["H", 0.4755, 0.0096, 0.2211], ["H", 0.8834, 0.9346, 0.2182], ["H", 0.5066, 0.3185, 0.2335], ["H", 0.5386, 0.0884, 0.8763], ["H", 0.6729, 0.6568, 0.894], ["H", 0.8514, 0.7727, 0.8359], ["H", 0.4298, 0.5593, 0.8764]]}, "structure_after_r2scan": {"lattice_angstrom": [[11.46, 0.0, 0.0], [-5.73, 9.924, 0.0], [0.0, 0.0, 24.072]], "sites_fractional": [["Mo", 0.2478, 0.7068, 0.0471], ["Se", 0.9182, 0.3759, 0.9761], ["Se", 0.9147, 0.3742, 0.1144], ["Mo", 0.4163, 0.0414, 0.0463], ["Se", 0.0836, 0.7082, 0.9765], ["Se", 0.0809, 0.708, 0.1151], ["Mo", 0.249, 0.2083, 0.0462], ["Se", 0.9153, 0.8743, 0.9766], ["Se", 0.9166, 0.8749, 0.1146], ["Mo", 0.4151, 0.541, 0.047], ["Se", 0.0826, 0.2078, 0.9767], ["Se", 0.0818, 0.2071, 0.1152], ["Mo", 0.5828, 0.8754, 0.0477], ["Se", 0.2486, 0.5411, 0.9776], ["Se", 0.2477, 0.5398, 0.116], ["Mo", 0.5822, 0.374, 0.046], ["Se", 0.2514, 0.0436, 0.9768], ["Se", 0.2489, 0.041, 0.1149], ["Mo", 0.749, 0.7077, 0.0464], ["Se", 0.4155, 0.3753, 0.9773], ["Se", 0.4159, 0.3738, 0.1155], ["Mo", 0.9157, 0.0412, 0.0458], ["Se", 0.5811, 0.7098, 0.979], ["Se", 0.5828, 0.7077, 0.1162], ["Mo", 0.7495, 0.2082, 0.0446], ["Se", 0.4156, 0.8721, 0.9789], ["Se", 0.4148, 0.8747, 0.1162], ["Mo", 0.9162, 0.5417, 0.0455], ["Se", 0.5811, 0.2075, 0.9761], ["Se", 0.5846, 0.208, 0.1145], ["Mo", 0.0828, 0.8747, 0.0453], ["Se", 0.7487, 0.5408, 0.9772], ["Se", 0.7493, 0.5405, 0.1151], ["Mo", 0.0823, 0.3739, 0.0462], ["Se", 0.7476, 0.0392, 0.9766], ["Se", 0.7507, 0.0441, 0.1152], ["Zr", 0.8121, 0.8624, 0.3317], ["Zr", 0.4081, 0.3265, 0.3911], ["O", 0.3295, 0.4607, 0.3922], ["Zr", 0.187, 0.4462, 0.4654], ["Zr", 0.4477, 0.8428, 0.32], ["Zr", 0.142, 0.6636, 0.3467], ["O", 0.204, 0.4677, 0.5559], ["O", 0.9589, 0.5654, 0.3165], ["O", 0.3719, 0.5595, 0.8475], ["O", 0.1344, 0.5619, 0.4158], ["O", 0.4532, 0.4783, 0.7585], ["O", 0.614, 0.8974, 0.6165], ["O", 0.8218, 0.0066, 0.3886], ["O", 0.2251, 0.0349, 0.6716], ["O", 0.669, 0.1434, 0.5856], ["Zr", 0.2703, 0.3743, 0.7949], ["Zr", 0.3353, 0.1203, 0.8407], ["O", 0.0506, 0.0393, 0.5017], ["O", 0.9358, 0.4039, 0.608], ["Zr", 0.5418, 0.6852, 0.7955], ["O", 0.8528, 0.6096, 0.5184], ["O", 0.6131, 0.5996, 0.54], ["O", 0.1518, 0.6996, 0.5253], ["O", 0.2692, 0.8104, 0.6157], ["O", 0.529, 0.2937, 0.8182], ["Zr", 0.9487, 0.396, 0.8235], ["Zr", 0.7501, 0.0719, 0.646], ["O", 0.198, 0.2531, 0.7283], ["O", 0.2919, 0.6681, 0.3008], ["Zr", 0.645, 0.4592, 0.488], ["Zr", 0.2857, 0.2294, 0.6643], ["Zr", 0.5713, 0.2481, 0.596], ["O", 0.503, 0.9966, 0.259], ["Zr", 0.4158, 0.9051, 0.7785], ["O", 0.4772, 0.2714, 0.4559], ["O", 0.6985, 0.4284, 0.7371], ["Zr", 0.1301, 0.8451, 0.6647], ["O", 0.8645, 0.696, 0.8431], ["Zr", 0.8457, 0.437, 0.6731], ["O", 0.7971, 0.8606, 0.5526], ["O", 0.0183, 0.9549, 0.3692], ["O", 0.7643, 0.8583, 0.8041], ["O", 0.2675, 0.2484, 0.8506], ["O", 0.4981, 0.9018, 0.5095], ["O", 0.4828, 0.2665, 0.6754], ["O", 0.0069, 0.8478, 0.601], ["O", 0.3602, 0.7021, 0.7555], ["Zr", 0.3965, 0.4785, 0.5602], ["Zr", 0.3298, 0.8951, 0.5344], ["Zr", 0.8108, 0.7027, 0.579], ["Zr", 0.7717, 0.5038, 0.3456], ["O", 0.2201, 0.1567, 0.4223], ["O", 0.2923, 0.3456, 0.4953], ["O", 0.7808, 0.679, 0.3333], ["O", 0.9773, 0.8261, 0.7294], ["O", 0.6988, 0.3333, 0.5276], ["O", 0.6474, 0.8094, 0.4552], ["Zr", 0.1508, 0.5956, 0.7393], ["O", 0.475, 0.3397, 0.5539], ["O", 0.995, 0.4358, 0.5014], ["O", 0.5797, 0.7409, 0.7112], ["Zr", 0.0476, 0.7872, 0.8013], ["O", 0.373, 0.0716, 0.7657], ["O", 0.5621, 0.3674, 0.3346], ["Zr", 0.6391, 0.9753, 0.4239], ["Zr", 0.9872, 0.0301, 0.582], ["Zr", 0.9956, 0.6014, 0.4662], ["O", 0.0254, 0.6221, 0.6697], ["O", 0.8008, 0.4847, 0.426], ["O", 0.7718, 0.0244, 0.7287], ["Zr", 0.5289, 0.1713, 0.3091], ["Zr", 0.5881, 0.792, 0.5377], ["Zr", 0.4906, 0.649, 0.4102], ["O", 0.4144, 0.4429, 0.6437], ["O", 0.7579, 0.126, 0.4727], ["O", 0.7388, 0.6907, 0.6563], ["O", 0.5749, 0.5207, 0.4223], ["O", 0.6953, 0.6372, 0.7598], ["Zr", 0.5668, 0.2147, 0.7443], ["O", 0.8574, 0.9382, 0.2572], ["O", 0.7386, 0.3153, 0.3073], ["O", 0.6115, 0.0962, 0.79], ["O", 0.2352, 0.5858, 0.6642], ["O", 0.5458, 0.8603, 0.8244], ["O", 0.443, 0.6676, 0.5927], ["O", 0.5701, 0.0438, 0.3608], ["O", 0.7063, 0.4626, 0.6272], ["O", 0.4686, 0.1947, 0.2329], ["Zr", 0.2984, 0.1716, 0.5085], ["O", 0.2035, 0.8047, 0.7431], ["O", 0.6024, 0.7927, 0.3367], ["O", 0.2714, 0.8709, 0.339], ["O", 0.1536, 0.9529, 0.8409], ["O", 0.6014, 0.5876, 0.8644], ["O", 0.4847, 0.9424, 0.7011], ["O", 0.1922, 0.1817, 0.5888], ["Zr", 0.4389, 0.7607, 0.6662], ["O", 0.1416, 0.4449, 0.7929], ["O", 0.9397, 0.4167, 0.7415], ["Zr", 0.1256, 0.5681, 0.5928], ["O", 0.0519, 0.2732, 0.4344], ["O", 0.3911, 0.0856, 0.5652], ["Zr", 0.8023, 0.8425, 0.7186], ["O", 0.2676, 0.9778, 0.4728], ["O", 0.8832, 0.2032, 0.8404], ["Zr", 0.0095, 0.0881, 0.4279], ["O", 0.3608, 0.135, 0.3507], ["O", 0.897, 0.1478, 0.581], ["O", 0.7063, 0.2297, 0.6816], ["O", 0.4083, 0.6112, 0.4878], ["O", 0.8872, 0.9811, 0.6554], ["O", 0.0728, 0.7535, 0.4104], ["O", 0.8037, 0.4277, 0.8488], ["O", 0.4323, 0.795, 0.4025], ["Zr", 0.2007, 0.9647, 0.3909], ["Zr", 0.5917, 0.5122, 0.6898], ["Zr", 0.7407, 0.0277, 0.8082], ["O", 0.3965, 0.979, 0.8642], ["Zr", 0.832, 0.2602, 0.5322], ["O", 0.0636, 0.6205, 0.8147], ["Zr", 0.6887, 0.4934, 0.8184], ["H", 0.8147, 0.3042, 0.2999], ["H", 0.4611, 0.9956, 0.2241], ["H", 0.8888, 0.9191, 0.2233], ["H", 0.449, 0.2668, 0.2291], ["H", 0.4765, 0.9934, 0.8831], ["H", 0.6614, 0.6469, 0.8928], ["H", 0.8293, 0.7578, 0.8366], ["H", 0.415, 0.5414, 0.8782]]}, "definitions": "The barrier for holes is the channel's valence edge less the insulator's, and that for electrons is the insulator's conduction edge less the channel's. By our own rule, the glass's valence edge passes over one filled level for every 20 anions, which in oxides usually puts it 0.2 to 0.7 eV under the highest, and with nitrogen can put it further. Its conduction edge passes over up to as many empty levels that are spread over fewer than ten atoms.", "run_times": ["r²SCAN and HSE06 on the channel in our DFT code, 2 runs (3 to 12 atoms): 10 to 58 s each on 16 vCPUs (AMD EPYC).", "melt, quench and vibrations of the glass with PET-MAD, 6 runs (99 atoms): 888 to 1,535 s each on 4 vCPUs (AMD EPYC, Intel Xeon).", "r²SCAN relaxation of the glass in our DFT code, 6 runs (99 atoms): 70 to 394 s each on 16 vCPUs (AMD EPYC, Intel Xeon).", "levels of the glass in our DFT code, once with HSE06 and twice with dielectric-dependent PBE0, 6 runs (99 atoms): 195 to 486 s each on 16 vCPUs (AMD EPYC, Intel Xeon).", "melt and quench of the film with PET-MAD, 16 runs (129 atoms): 1,413 to 2,103 s each on 4 vCPUs (AMD EPYC).", "relaxation of the sheet on the film with PET-MAD and D3, 16 runs (165 atoms): 474 to 759 s each on 4 vCPUs (AMD EPYC).", "r²SCAN+rVV10 relaxation of the stack in our DFT code, 16 runs (165 atoms): 70 to 221 s each on 16 vCPUs (AMD EPYC)."]}